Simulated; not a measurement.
{"formula": "Na2Sc2RhO6", "space_group": "C2/m", "property": "relaxed structure and formation energy", "method": {"name": "r²SCAN", "program": "dft", "known_error": "On oxides and halides in our tests, it missed measured formation enthalpies by 0.07 eV per atom and volumes by 1% on average. Its competing phases and elements may have used any of our builds. Put on one zero, their energies agreed within 0.13 meV per atom in nine of ten, but about one magnetic run in fifty ended in another state."}, "notes": ["A learned potential took the relaxation's first steps, and DFT finished it. No distortion of lower symmetry was looked for, except any that an order of spins or orbitals brings, so the crystal may be unstable against one.", "The hull is built from a list of measured and predicted phases of these elements, in the same method. Most of those were relaxed by a learned potential and then loosely by DFT, which in a few left the potential's cell as it was.", "In our tests the cohesive energies of 22 transition metals missed by 0.4 eV per atom on average, and a compound carries its elements' errors in proportion.", "A label such as O1 counts that element's sites, in the structure's order.", "The formation energy is relative to bcc Na, hcp Sc (ferromagnetic in r²SCAN, unlike the real metal; the moments lower that metal by about 40 meV per Sc atom), fcc Rh and O₂ molecules.", "Our list of phases has no other structure of this formula, so none was compared.", "Its gap is called direct or indirect in the zone of the magnetic cell, which is twice as large as the crystal's primitive cell and folds its bands.", "The calculation leaves out spin–orbit coupling, which is strong on Rh, and can change or remove the moments, and with them the order and any gap.", "r²SCAN can choose the wrong magnetic order, or give one to a crystal that really has none."], "caution": "Some of these results are doubtful; see the notes after them.", "structure": {"cell": {"a": 5.388, "b": 9.205, "c": 5.753, "beta": 107.53}, "sites": [["Na", "4g", 0, 0.1612, 0], ["Sc", "4h", 0, 0.3372, 0.5], ["Rh", "2c", 0, 0, 0.5], ["O", "4i", 0.2592, 0, 0.2994], ["O", "8j", 0.2183, 0.1626, 0.6944]], "relaxed_in": "r²SCAN", "before_relaxation": {"source": "a calculated one from the Alexandria database", "space_group": "C2/m", "cell": {"a": 5.425, "b": 9.326, "c": 5.837, "beta": 106.95}, "sites": [["Na", "4g", 0, 0.1611, 0], ["Sc", "4h", 0, 0.3364, 0.5], ["Rh", "2c", 0, 0, 0.5], ["O", "4i", 0.259, 0, 0.3017], ["O", "8j", 0.2192, 0.1647, 0.6941]]}}, "values": {"formation_energy_eV_per_atom": -2.465, "energy_above_hull_meV_per_atom": 60, "cohesive_energy_eV_per_atom": 5.44, "band_gap_eV": 0.32, "gap_is_direct": false, "least_direct_gap_eV": 0.47, "density_g_per_cm3": 4.09, "volume_Å3_per_atom": 12.37, "magnetic_order": "antiferromagnetic", "kind_of_order_is_decided_in_this_method": false, "net_moment_μB_per_formula_unit": 0.0, "dimensions_of_bonding": 3, "is_polar": false, "nearest_neighbours_Å": {"Rh–O": 2.02, "Sc–O": 2.09, "Na–O": 2.38}, "neighbours": {"Na": "6 O (2 at 2.38, 2 at 2.39 and 2 at 2.53 Å) [NaO₆ octahedron, angles 77 to 103°]", "Sc": "6 O (2 at 2.09, 2 at 2.10 and 2 at 2.14 Å) [ScO₆ octahedron, angles 80 to 98°]", "Rh": "6 O (4 at 2.02 and 2 at 2.06 Å) [RhO₆ octahedron, angles 84 to 96°]", "O1": "1 Rh at 2.06 Å, 2 Sc at 2.09 Å and 2 Na at 2.38 Å", "O2": "1 Rh at 2.02 Å, 2 Sc at 2.10 and 2.14 Å and 2 Na at 2.39 and 2.53 Å"}, "shortest_distances_of_other_pairs_Å": {"Na–Na": 2.97, "Sc–Sc": 3.0, "Sc–Rh": 3.08, "Na–Rh": 3.24, "Na–Sc": 3.3}, "lowest_mixture_of_other_formulas": [{"formula": "NaScO2", "space_group": "R-3m", "share_of_atoms": 0.727, "formation_energy_eV_per_atom": -3.114, "structure_is_from": "the Materials Project"}, {"formula": "RhO2", "space_group": "P4_2/mnm", "share_of_atoms": 0.273, "formation_energy_eV_per_atom": -0.956, "structure_is_from": "the Materials Project"}], "energy_above_that_mixture_meV_per_atom": 60}, "notes_on_the_results": {"notes": ["Through its 6 O, Na shares edges with 3 Na, 4 Sc and 2 Rh, and corners with 4 Sc and 2 Rh. Through its 6 O, Sc shares edges with 4 Na, 3 Sc and 3 Rh, and corners with 4 Na. Through its 6 O, Rh shares edges with 4 Na and 6 Sc, and corners with 4 Na.", "The magnetic order is undecided, since the lowest states are too close to rank with confidence.", "The gap depends on the order: in r²SCAN and on the same k-points, another state, with a net moment of 1.0 μB per formula unit, has a gap that is 0.09 eV narrower.", "Without a U, the gap in r²SCAN of a compound with moments on an open d shell can be several times too narrow."]}, "run_times": {"relaxation_and_ground_state": ["The learned potential PET-MAD, first guess at the structure, which DFT may not use (11 atoms): 12 s on 4 vCPUs (AMD EPYC).", "r²SCAN single point, 7 runs (11 atoms): from 15 s (100 k-points, light settings) to 29 s (128 k-points, spin-polarised, light settings) on 4 vCPUs (Intel Xeon), summing to 2.7 min.", "r²SCAN single point, 8 runs (spin-polarised): from 6 s (22 atoms, 48 k-points, light settings) to 15 s (22 atoms, 147 k-points) on 16 vCPUs, summing to 94 s.", "r²SCAN relaxation (11 atoms, 160 k-points, spin-polarised, 7 steps): 28 s on 16 vCPUs (Intel Xeon).", "r²SCAN single point with band energies, 2 runs (22 atoms, 147 k-points, spin-polarised): 23 s (bands at 10 k-points) and 77 s (bands at 146 k-points) on 16 vCPUs (Intel Xeon).", "Together these used 71 vCPU-minutes."]}}